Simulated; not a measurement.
{"series": "Ru(CH3C(O)CHC(CH2)O)(acac)* → Ru(acac)* + CH3C(O)CHC(CH2)O* (acac is acetylacetonate, C5H7O2), on the clean faces of conductors", "what_changes": "the face", "about": "These values are gathered from the members' own records, and the series may have further members that aren't given here. A pair of members is compared in the methods that have both. The methods disagree on it if two put it in opposite orders, each by more than any stated margin, and it's otherwise too close to tell if one is within that margin. Signs are counted likewise. A percentage is null where the mean size is within the margin. Agreement between methods doesn't show that they're right.", "quantities": [{"quantity": "the reaction's energy, in eV", "methods_and_checks": ["Plane-wave PAW DFT. rev-vdW-DF2 made the structures and vibrations, from starts that learned potentials proposed, and r²SCAN+rVV10, optB88-vdW and RPBE are single points on those structures. optB88-vdW is close kin to rev-vdW-DF2, so their agreement shows little, and RPBE has no dispersion, so it binds large fragments too weakly. A star marks what is adsorbed. Each fragment is alone in its cell on a clean face, where a film that grows is crowded and rough. Energies are electronic, with no zero-point energy unless they say so. Against 9 binding energies of H, O and small molecules on Ru, Rh and Ir, derived from measurements, the mean absolute error was 0.33 eV (29% of the mean size) in rev-vdW-DF2, 0.49 (43%) in r²SCAN+rVV10, 0.33 (29%) in optB88-vdW and 0.29 (25%) in RPBE. In rev-vdW-DF2, all of them were too strong. RPBE's error is mostly that of NH₃ and two alkanes, which it binds too weakly or not at all. In rev-vdW-DF2, 7 differences between them of over 0.2 eV (0.61 on average) were 25% off, and 100% had the right sign. So rev-vdW-DF2 missed our pass mark (0.2 eV and 25%, with differences under 50% off and 85% right in sign). Trends between faces are barely tested. No measured case had a halogen, a precursor or a large ligand, or was on Mo or a compound. In all 26 whole reactions that were checked against tabulated enthalpies (of metal halides, carbonyls and RuO₄), all four methods put the way from the gaseous precursor to the film too far uphill, by a mean 1.6 to 1.9 eV a molecule (47% to 57% of the mean size). Their spread doesn't show this error, and how it's shared among the steps is unknown."], "members": [{"member": "Ru(0001)", "rev-vdW-DF2": 0.34, "r²SCAN+rVV10": 0.42, "optB88-vdW": 0.26, "RPBE": -0.86}, {"member": "Ru(10-11)", "rev-vdW-DF2": -0.5, "r²SCAN+rVV10": -0.37, "optB88-vdW": -0.53, "RPBE": -0.89}, {"member": "Ru(10-15)", "rev-vdW-DF2": -0.16, "r²SCAN+rVV10": -0.17, "optB88-vdW": -0.17, "RPBE": 0.0}, {"member": "RuAl(110)", "rev-vdW-DF2": 0.06, "r²SCAN+rVV10": 0.02, "optB88-vdW": 0.19, "RPBE": 0.53}], "agreement": {"margin": 0.05, "all methods but RPBE": {"on_each_member's_sign": {"agree": 3, "disagree": 0, "too_close_to_tell": 1}, "on_each_pair's_order": {"agree": 6, "disagree": 0}}, "all methods": {"on_each_member's_sign": {"agree": 1, "disagree": 1, "too_close_to_tell": 2}, "on_each_pair's_order": {"agree": 3, "disagree": 2, "too_close_to_tell": 1}}, "r²SCAN+rVV10 against rev-vdW-DF2": {"on_each_member's_sign": {"agree": 3, "disagree": 0, "too_close_to_tell": 1}, "on_each_pair's_order": {"agree": 6, "disagree": 0}, "mean_difference": 0.04, "mean_absolute_difference_as_percent_of_the_mean_size": 24.5, "mean_absolute_difference_in_changes_between_members_as_percent_of_their_mean_size": 21.9}, "optB88-vdW against rev-vdW-DF2": {"on_each_member's_sign": {"agree": 4, "disagree": 0}, "on_each_pair's_order": {"agree": 6, "disagree": 0}, "mean_difference": 0.0025, "mean_absolute_difference_as_percent_of_the_mean_size": 23.6, "mean_absolute_difference_in_changes_between_members_as_percent_of_their_mean_size": 23.7}, "RPBE against rev-vdW-DF2": {"on_each_member's_sign": {"agree": 2, "disagree": 1, "too_close_to_tell": 1}, "on_each_pair's_order": {"agree": 3, "disagree": 2, "too_close_to_tell": 1}, "mean_difference": -0.24, "mean_absolute_difference_as_percent_of_the_mean_size": 209.4, "mean_absolute_difference_in_changes_between_members_as_percent_of_their_mean_size": 202.9}}}, {"quantity": "the barrier, as the rise from the reactants to the highest of them, the top and the products, in eV", "methods_and_checks": ["Plane-wave PAW DFT. rev-vdW-DF2 made the structures and vibrations, from starts that learned potentials proposed, and r²SCAN+rVV10, optB88-vdW and RPBE are single points on those structures. optB88-vdW is close kin to rev-vdW-DF2, so their agreement shows little, and RPBE has no dispersion, so it binds large fragments too weakly. A star marks what is adsorbed. Each fragment is alone in its cell on a clean face, where a film that grows is crowded and rough. Energies are electronic, with no zero-point energy unless they say so. Against 15 barriers of small molecules on Ru, Rh, Ir and NiAl, derived from measurements (three are those of functionals that match molecular beams, one of them RPBE), the mean absolute error was 0.41 eV (46% of the mean size) in rev-vdW-DF2, 0.50 (55%) in r²SCAN+rVV10, 0.35 (39%) in optB88-vdW and 0.16 (18%) in RPBE. On average rev-vdW-DF2 put the 7 from the gas 0.56 eV (77%) too low, the 5 splittings on the surface 0.29 eV (31%) too low and the 3 recombinations 0.28 eV (22%) too high. In rev-vdW-DF2, 29 differences between them of over 0.2 eV (0.87 on average) were 58% off, and 86% had the right sign. So rev-vdW-DF2 missed our pass mark (0.2 eV and 25%, with differences under 50% off and 85% right in sign). RPBE met it. Trends between faces are barely tested. No measured case had a halogen, a precursor or a large ligand, or was on Mo or a silicide. In all 26 whole reactions that were checked against tabulated enthalpies (of metal halides, carbonyls and RuO₄), all four methods put the way from the gaseous precursor to the film too far uphill, by a mean 1.6 to 1.9 eV a molecule (47% to 57% of the mean size). Their spread doesn't show this error, and how it's shared among the steps is unknown."], "members": [{"member": "Ru(0001)", "note": "The Ru–O distance is already 2.58 Å in the minimum before this saddle, which is past what counts as a bond. ", "rev-vdW-DF2": 1.27, "r²SCAN+rVV10": 1.4, "optB88-vdW": 1.33, "RPBE": 1.04}, {"member": "Ru(10-11)", "rev-vdW-DF2": 1.49, "r²SCAN+rVV10": 1.6, "optB88-vdW": 1.46, "RPBE": 1.07}, {"member": "Ru(10-15)", "rev-vdW-DF2": 1.06, "r²SCAN+rVV10": 1.09, "optB88-vdW": 1.07, "RPBE": 1.22}, {"member": "RuAl(110)", "rev-vdW-DF2": 0.71, "r²SCAN+rVV10": 0.62, "optB88-vdW": 0.72, "RPBE": 0.56}], "agreement": {"margin": 0.05, "all methods but RPBE": {"on_each_member's_sign": {"agree": 4, "disagree": 0}, "on_each_pair's_order": {"agree": 6, "disagree": 0}}, "all methods": {"on_each_member's_sign": {"agree": 4, "disagree": 0}, "on_each_pair's_order": {"agree": 3, "disagree": 2, "too_close_to_tell": 1}}, "r²SCAN+rVV10 against rev-vdW-DF2": {"on_each_member's_sign": {"agree": 4, "disagree": 0}, "on_each_pair's_order": {"agree": 6, "disagree": 0}, "mean_difference": 0.045, "mean_absolute_difference_as_percent_of_the_mean_size": 7.9, "mean_absolute_difference_in_changes_between_members_as_percent_of_their_mean_size": 29.0}, "optB88-vdW against rev-vdW-DF2": {"on_each_member's_sign": {"agree": 4, "disagree": 0}, "on_each_pair's_order": {"agree": 6, "disagree": 0}, "mean_difference": 0.0125, "mean_absolute_difference_as_percent_of_the_mean_size": 2.4, "mean_absolute_difference_in_changes_between_members_as_percent_of_their_mean_size": 10.6}, "RPBE against rev-vdW-DF2": {"on_each_member's_sign": {"agree": 4, "disagree": 0}, "on_each_pair's_order": {"agree": 3, "disagree": 2, "too_close_to_tell": 1}, "mean_difference": -0.16, "mean_absolute_difference_as_percent_of_the_mean_size": 21.2, "mean_absolute_difference_in_changes_between_members_as_percent_of_their_mean_size": 71.4}}}]}